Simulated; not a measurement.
{"fragment": "AlI3", "formula": "AlI3", "covered_by": "Al*, 24 in the cell, or 17.1 a nm²", "face": "Al₃Ti(110)", "about": "Part of a network of reactions for the thermal atomic layer deposition of Al3Ti on itself. The slab was cut from the crystal at rev-vdW-DF2's lattice (a = 3.833, c = 8.610 Å), and is 8.1 Å thick, with its lowest 57% of atoms held and Al outermost. In rev-vdW-DF2 it had the lowest surface energy of 23 endings of 9 low-index faces that aren't polar, each in its smallest cell, at chemical potentials midway between those of the film's equilibria with its two neighbouring solids. In rev-vdW-DF2's tests of this slab with Cl, CO and an adatom, a finer k-mesh than the energies' moved an energy of adsorption by up to 0.03 eV (1.9%), a wider cell (where the site was the same) by 0.007 eV (0.5%), and more held layers by 0.07 eV (4.5%), where the percentages are of those energies' mean size.", "method": "Plane-wave PAW DFT in our DFT code. rev-vdW-DF2 made the structures and vibrations, from starts that learned potentials proposed, and r²SCAN+rVV10, optB88-vdW and RPBE are single points on those structures. optB88-vdW is close kin to rev-vdW-DF2, so their agreement shows little. RPBE has no dispersion, so it binds large fragments too weakly, to the slab and to each other. A star marks what is adsorbed. Energies are electronic, with no zero-point energy unless they say so. PET-MAD ran with D3 dispersion. The slab is Al66Ti18, with its lowest 48 atoms held, in a cell of 1.40 nm² by 27.5 Å, with a dipole correction. Its k-mesh is 2×2 shifted for structures and 3×3 shifted for energies, which are extrapolated from a Gaussian smearing of 0.2 eV. Each energy had a search for lower electronic states. rev-vdW-DF2's also tested for a magnet, and the other methods have spin only where it found one. In a bond or a structure the slab's atoms are marked (s) and the layer's (l), and z is from the slab's highest atom under the layer alone. Atoms count as bonded within 1.22 times the sum of their covalent radii plus 0.1 Å, and hollows of different stacking aren't told apart. Wavenumbers are with the slab held still, so by the reduced mass the stretch of a bond to one of its atoms is too low, by up to about half where that atom is much the lighter. The layer is held still too, so the stretch of a heavy atom's bond to one of its light atoms can be several times too low. The layer serves as the surface. Its atoms stay near their places in the lowest arrangement found in which all touch the slab, and none of the slab's moves by over about 1.8 Å. Each energy is taken against that layer alone. Whatever the equation names is added to the whole layer. Whether such a layer would form, or last at a process's temperature, isn't tested here.", "the_layer_alone_in_rev-vdW-DF2": {"copies_by_their_bonds": {"Al to 1 Al": 12, "Al to 5 Al": 6, "Al to 4 Al and 1 Ti": 6}, "contacts_of_bonding_length_between_copies": {"Al–Al": 72}}, "known_errors": ["Against 9 binding energies of H, O and small molecules on Ru, Rh and Ir, derived from measurements, the mean absolute error was 0.33 eV (29% of the mean size) in rev-vdW-DF2, 0.49 (43%) in r²SCAN+rVV10, 0.33 (29%) in optB88-vdW and 0.29 (25%) in RPBE. In rev-vdW-DF2, all of them were too strong. RPBE's error is mostly that of NH₃ and two alkanes, which it binds too weakly or not at all. In rev-vdW-DF2, 7 differences between them of over 0.2 eV (0.61 on average) were 25% off, and 100% had the right sign. So rev-vdW-DF2 missed our pass mark (0.2 eV and 25%, with differences under 50% off and 85% right in sign). Trends between faces are barely tested. No measured case had a halogen, a precursor or a large ligand, or was on Mo or a compound.", "In all 26 whole reactions that were checked against tabulated enthalpies (of metal halides, carbonyls and RuO₄), all four methods put the way from the gaseous precursor to the film too far uphill, by a mean 1.6 to 1.9 eV a molecule (47% to 57% of the mean size). Their spread doesn't show this error, and how it's shared among the steps is unknown.", "That check is of clean faces. Among spectators only two values were checked, water's binding among O on Ru and CO's barrier to burning among O on Rh (with 0.44 of a layer, against the measured 0.5), and the mean absolute error was 0.18 eV (20% of the mean size) in rev-vdW-DF2, 0.33 (37%) in r²SCAN+rVV10, 0.18 (21%) in optB88-vdW and 0.27 (30%) in RPBE. These are too few for a pass.", "A lower arrangement may exist. A fragment that is no step's reactant has seldom had such a start.", "Of 161 random states and tops on covered faces, a search twice as long from another seed found one lower by over 0.1 eV for 29 (18%), by 1.12 eV at most, and only a higher one for 25. It found one for 1 of the 2 that had none.", "In 14 random cases with no spin in the narrower cells, VASP's r²SCAN+rVV10 gave the saddles' heights over their two ends within 0.008 eV of this program's on average (1.0% of their mean size), and 0.04 eV at worst."], "search": "The learned potential PET-MAD relaxed 112 starts, and then 64 changes to the lowest. The starts brought the free molecule down onto the layer, and as that could bond its centre to the surface, 48 more were docked. Another learned potential relaxed the lowest again, with more starts. DFT relaxed 5 of the proposed structures.", "reaction": "AlI3(g) → AlI3*", "its_energy_eV": {"covered": {"rev-vdW-DF2": -1.53, "r²SCAN+rVV10": -1.4, "optB88-vdW": -1.67, "RPBE": -0.55, "range": "1.12 eV, 87% of their mean size (0.27 eV without RPBE)", "signs": "agree"}, "clean": {"rev-vdW-DF2": -2.43, "r²SCAN+rVV10": -2.47, "optB88-vdW": -2.38, "RPBE": -1.36}}, "rise_from_the_clean_face_eV": {"rev-vdW-DF2": 0.9, "r²SCAN+rVV10": 1.07, "optB88-vdW": 0.71, "RPBE": 0.81, "range": "0.36 eV, 41% of their mean size (0.36 eV without RPBE)", "signs": "agree"}, "in_rev-vdW-DF2": {"bonded": "Al to 1 Al; I to 1 Al (×2)", "bonded_on_the_clean_face": "Al to 4 Al and 1 Ti; I to 1 Al (×3)", "bonds_to_the_slab_Å": {"Al1–Al(l)": [2.54], "I3–Al(l)": [2.86], "I4–Al(l)": [2.94]}, "own_bonds_Å": {"Al1–I2": 2.53, "Al1–I3": 2.69, "Al1–I4": 2.67}, "bader_charge_e": -0.94, "bader_charges_e": {"Al1": 1.18, "I2": -0.71, "I3": -0.71, "I4": -0.7}, "work_function_eV": {"the_layer_alone": 4.32, "with_it": 4.73}, "wavenumbers_cm-1": "14 17 19 30 50 54 61 68 102 239 264 342", "structure_Å": "Al1 0.00 0.00 5.20; I2 -1.64 1.28 6.65; I3 2.52 0.78 5.70; I4 0.02 -2.61 5.78; Al(l) -0.24 0.20 2.69; Al(l) 2.57 0.22 2.90; Al(l) -0.21 -3.83 3.11"}, "doubts": ["Some of these results are doubtful; see the notes after them."], "notes_on_the_results": {"doubts": ["AlI3* moves distant atoms of the slab or the layer by up to 0.57 Å, so its energy may include a change of the face itself.", "In rev-vdW-DF2 1 of 4 starts of AlI3* on the clean face didn't stay as they were. The lowest of those became AlI2* + I*, 0.07 eV below the given state, which may be short-lived.", "On PET-MAD 12 of 112 starts of AlI3* on the clean face broke up, so it may split as it lands. Its state is only the lowest that stayed whole."]}, "run_times": ["a search for a fragment's layers with the learned potential PET-MAD (114 atoms): 1,811 s on 16 vCPUs (AMD EPYC).", "anneals by molecular dynamics, and relaxations with a learned potential, and not DFT (108 atoms): 63 s on one shared H100.", "relaxations with a learned potential, and not DFT, 2 runs (108 to 112 atoms): 2 to 8 s each on one shared H100.", "rev-vdW-DF2 relaxation of a slab in our DFT code, 9 runs (108 to 112 atoms): 74 to 485 s each on 16 vCPUs (AMD EPYC, Intel Xeon).", "rev-vdW-DF2 single point on a slab in our DFT code, with a search for lower electronic states, 4 runs (108 to 112 atoms): 50 to 707 s each on 16 vCPUs (AMD EPYC, Intel Xeon).", "a search for a fragment's poses with the learned potential PET-MAD (112 atoms): 803 s on 16 vCPUs (Intel Xeon).", "r²SCAN+rVV10 single point on a slab in our DFT code, with a search for lower electronic states, 2 runs (108 to 112 atoms): 112 to 526 s each on 16 vCPUs (AMD EPYC, Intel Xeon).", "optB88-vdW single point on a slab in our DFT code, with a search for lower electronic states, 2 runs (108 to 112 atoms): 50 to 67 s each on 16 vCPUs (AMD EPYC, Intel Xeon).", "RPBE single point on a slab in our DFT code, with a search for lower electronic states, 2 runs (108 to 112 atoms): 28 to 65 s each on 16 vCPUs (AMD EPYC, Intel Xeon).", "rev-vdW-DF2 force constants of an adsorbate by finite differences in our DFT code (112 atoms): 436 s on 16 vCPUs (Intel Xeon)."]}